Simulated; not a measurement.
{"formula": "Li2CrVSe4", "space_group": "P2/m", "property": "magnetocrystalline anisotropy and orbital moments", "method": {"name": "r²SCAN with spin–orbit coupling, in the projected form, by second variation, summed by tetrahedra, without the spins' canting", "program": "dft", "known_error": "On 20 ferromagnetic metals in our tests, given their measured structures and orders, it had the measured easy direction for 16 and the anisotropy constant within a factor of two for 10, but another order can reverse its sign. r²SCAN has no unique form for spins that can tilt. On 60 random magnets with small cells, in the DFT code but with smearing, older PAW data and coarser k-meshes, the spin–orbit part in its multicollinear form, which we trust less, differed from the projected form's by a median of 21%, and had the other sign for 6."}, "notes": ["The anisotropy field is 2K/M, the magnetic hardness is √(K/μ₀M²), and the bound on the energy product is for a coercivity as large as that field.", "The anisotropy is for 0 K, and includes the dipolar energy. We haven't tested the orbital moments against measurements.", "An element's sites are numbered as they come in the structure.", "The remaining notes are on the crystal's structure and ground state.", "r²SCAN can give a metal moments that are too large, or that the real one lacks, and can choose the wrong order."], "caution": "The crystal's structure or ground state is in some doubt; see the notes after the results.", "structure": {"cell": {"a": 6.438, "b": 3.673, "c": 6.67, "beta": 108.85}, "sites": [["Li", "1a", 0, 0, 0], ["Li", "1e", 0.5, 0.5, 0], ["Cr", "1f", 0, 0.5, 0.5], ["V", "1g", 0.5, 0, 0.5], ["Se", "2m", 0.2389, 0, 0.727], ["Se", "2n", 0.2542, 0.5, 0.2728]], "relaxed_in": "r²SCAN", "starting_structure": "a calculated one from the Alexandria database"}, "values": {"anisotropy_constant_MJ_per_m3": 0.41, "anisotropy_energy_meV_per_magnetic_atom": 0.19, "easy_axis": "[0.39 0 1]", "hard_axis": "[1 0 −0.06]", "direction_is_clear_of_the_k_point_error": true, "anisotropy_field_T": 2.6, "magnetic_hardness_parameter": 1.84, "bound_on_the_energy_product_kJ_per_m3": 30, "spin_magnetisation_T": 0.39, "orbital_moments_μB": {"spins along [0.39 0 1]": {"Cr": 0.005, "V": -0.047, "Se1": 0.008, "Se2": 0.009}, "spins along b": {"Cr": 0.0, "V": -0.034, "Se1": 0.004, "Se2": 0.007}}}, "ground_state": {"method": "r²SCAN", "program": "dft", "energy_above_hull_meV_per_atom": 17, "magnetic_order": "ferromagnetic", "kind_of_order_is_decided_in_this_method": false}, "notes_on_the_results": {"notes": ["Spin–orbit coupling is added to the collinear state by second variation. In r²SCAN the spin moments within atomic spheres are Cr 2.96, V 1.88, Se1 −0.07, Se2 −0.08 μB. The magnetic atoms are taken to be those of Cr and V.", "The easiest direction is [0.39 0 1]. Spins along b cost 0.191 meV per magnetic atom more, and along [1 0 −0.06], the hardest, 0.345. The barrier between the first two is K = 0.41 MJ/m³, to within about 0.03 from the k-points and how they are summed.", "In meV per magnetic atom, the energy along b less that along [0.39 0 1] is made of +0.191 from spin–orbit coupling in second variation with smearing, +0.030 from removing the smearing and −0.030 from the dipolar fields between the atoms (without a sample's shape). Half the change in each element's spin–orbit energy is Li +0.000, Cr −0.019, V +0.042, Se +0.162. That splits what two elements cause together equally between them, and would add up to the first part if second order were exact.", "Orbital moments are means over a site's atoms, projected on orthogonalised (Löwdin) atomic orbitals, in second variation, and positive where parallel to the atom's spin.", "The dipolar part is summed over the spin density of the run without spin–orbit coupling. It leaves out each atom's field on itself, taking an atom to be all the points that lie nearest to it. With touching spheres as the atoms, it would be −0.029 meV per magnetic atom, in place of −0.030.", "In its projected form, r²SCAN sees the spin density only along the direction that is being tested, so a tilt of the spins away from that direction has no exchange field. Symmetry lets the spins cant when they lie along some of these directions. The projected form leaves out the energy of that canting, which can exceed the whole anisotropy, and reverse its sign.", "The finest k-mesh has 2,000 points. The directions' energies are summed on it by tetrahedra, which have no smearing but converge more slowly with the k-mesh. The density, the spin and orbital moments and the elements' shares have a Gaussian smearing of 0.1 eV. The PAW data and the cutoff, of 528 eV, are the defaults of the DFT code.", "The remaining notes are on the crystal's structure and ground state.", "The magnetic order is undecided, since the lowest states are too close to rank with confidence.", "The ground state's bands, in r²SCAN, touch or overlap only slightly, and that functional can close a real gap."]}, "run_times": {"this_property": ["r²SCAN single point (8 atoms, 250 k-points, spin-polarised): 34 s on 4 vCPUs (Intel Xeon).", "NumPy and SciPy, dipolar sum over the spin density: 4 s on 4 vCPUs (Intel Xeon).", "r²SCAN single point with force-theorem magnetic anisotropy, continued from the converged state (8 atoms, 250 k-points, 2,000-point k-mesh for the non-self-consistent bands, spin-polarised): 4.4 min on 4 vCPUs (Intel Xeon).", "Together these used 20 vCPU-minutes."]}}